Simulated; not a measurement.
{"formula": "La2CoPtO6", "space_group": "P2_1/c", "property": "magnetic ground state among collinear orders", "method": {"name": "r²SCAN+U (U = 2.3 eV on Co)", "program": "dft", "known_error": "On oxides and halides with a U in our tests, it told rightly whether a magnet has a net moment or is an antiferromagnet in 158 of 184, missed measured ordered moments by 0.3 μB on average, and gave an order to 10 of 11 that really have none. Its competing phases and elements may have used one too. Put on one zero, their energies agreed within 0.13 meV per atom in nine of ten, but about one magnetic run in fifty ended in another state."}, "notes": ["The moments are spins alone, and a site's is that within a sphere whose radius is about 0.4 of its atom's shortest bond.", "The values with spin–orbit coupling rest on a further run, with no atom moved and the spins started along c. All the others leave it out.", "In our tests on oxides, the gap in r²SCAN with a U missed measured ones by 0.5 eV on average, and was about as often too wide as too narrow."], "caution": "Some of these results are doubtful; see the notes after them.", "structure": {"cell": {"a": 5.576, "b": 5.719, "c": 9.688, "beta": 125.13}, "sites": [["La", "4e", 0.2385, 0.0482, 0.7501], ["Co", "2a", 0, 0, 0], ["Pt", "2d", 0.5, 0, 0.5], ["O", "4e", 0.1611, 0.2022, 0.4543], ["O", "4e", 0.251, 0.7105, 0.4518], ["O", "4e", 0.3403, 0.024, 0.2521]], "relaxed_in": "r²SCAN+U (U = 2.3 eV on Co)", "starting_structure": "a calculated one from the Open Quantum Materials Database"}, "values": {"magnetic_order": "antiferromagnetic", "kind_of_order_is_decided_in_this_method": true, "net_moment_μB_per_formula_unit": 0.0, "site_moments_μB": {"Co": [2.56, -2.56]}, "with_spin_orbit": {"sizes_of_spin_moments_μB": {"Co": 2.56}}, "without_it_on_the_same_k_points": {"sizes_of_spin_moments_μB": {"Co": 2.56}}, "list_of_orders": [{"order": "the ground state's order (spins opposed in all of the Co–Co pairs at 5.58 Å, half at 5.63 Å and none at 5.72 Å)", "energy_meV_per_magnetic_atom": -2.9}, {"order": "spins opposed in none of the Co–Co pairs at 5.58 Å, half at 5.63 Å and all at 5.72 Å", "energy_meV_per_magnetic_atom": -1.8}, {"order": "parallel spins", "energy_meV_per_magnetic_atom": 0}, {"order": "spins opposed in none of the Co–Co pairs at 5.58 Å, half at 5.63 Å and none at 5.72 Å", "energy_meV_per_magnetic_atom": 0.3}]}, "ground_state": {"method": "r²SCAN+U", "program": "dft", "energy_above_hull_meV_per_atom": 0}, "notes_on_the_results": {"notes": ["By their coarse meshes of k-points, the list's energies can be several meV off.", "Spins are opposed in all of the Co–Co pairs at 5.58 Å and in half at 5.63 Å. The spins form alternating (1 0 −2) layers, 4.6 Å apart.", "This is the lowest state found from nine collinear starts. The list's distances and energies, per Co, are from rougher runs with fewer k-points, on the structure relaxed from parallel spins. With the full k-points, and relaxed only where that promised a gain, this state lies 2.7 meV per Co below parallel spins. Relaxing this order promised next to no gain, so its structure is the one to which the parallel start relaxed. The list leaves out further states, from +0.6 up.", "The electrons with a U may settle in several states, and this is the lowest that a search found in this cell."]}}